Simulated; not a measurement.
{"series": "Ions by the loss of L from IrCp(CO)L (L neutral), in the gas", "what_changes": "the ligand L", "about": "These values are gathered from the members' own records, and the series may have further members that aren't given here. A pair of members is compared in the methods that have both. The methods disagree on it if two put it in opposite orders, each by more than any stated margin, and it's otherwise too close to tell if one is within that margin. Signs are counted likewise. A percentage is null where the mean size is within the margin. Agreement between methods doesn't show that they're right.", "quantities": [{"quantity": "the threshold at 0 K of dissociative ionisation, in eV", "methods_and_checks": ["A threshold is the least energy that an electron has to bring for the parts at rest, with no barrier or resonance calculated, and a negative one means that the step gives out energy. Single points in PySCF, in a triple-zeta basis with diffuse functions (quadruple zeta for CCSD(T)), on ωB97X-D3(BJ) structures, with a shared spin–orbit shift and, unless the value is vertical, zero-point energy. A member may never have been made. Each ion has the lowest form that any start reached. Other isomers weren't searched for, and may lie lower. The check that follows covers only the members that are marked as within it. On 16 measured thresholds of dissociative ionisation (of halomethanes, three hydrides and three carbonyls), ωB97M-V is off by a mean of 0.25 eV (2.1%), which passes the limit of 3% that was set beforehand, as do its trends."], "members": [{"member": "e⁻ + IrCp(C2H4)(CO) → IrCp(CO)⁺ + C2H4 + 2 e⁻ (L = C2H4, ethylene)", "ωB97M-V": 9.46, "PBE0-D3(BJ)": 9.65, "r²SCAN-D4": 9.71, "B2GP-PLYP-D3(BJ)": 9.77}, {"member": "e⁻ + IrCp(vtms)(CO) → IrCp(CO)⁺ + SiMe3(vinyl) + 2 e⁻ (L = vtms, vinyltrimethylsilane)", "ωB97M-V": 9.58, "PBE0-D3(BJ)": 9.74, "r²SCAN-D4": 9.77, "B2GP-PLYP-D3(BJ)": 9.94}, {"member": "e⁻ + IrCp(C2Me2)(CO) → IrCp(CO)⁺ + MeC≡CMe + 2 e⁻ (L = C2Me2, 2-butyne)", "ωB97M-V": 9.34, "PBE0-D3(BJ)": 9.56, "r²SCAN-D4": 9.64, "B2GP-PLYP-D3(BJ)": 9.7}, {"member": "e⁻ + IrCp(CO)(N2) → IrCp(CO)⁺ + N2 + 2 e⁻ (L = N2, dinitrogen)", "ωB97M-V": 8.15, "PBE0-D3(BJ)": 8.44, "r²SCAN-D4": 8.6, "B2GP-PLYP-D3(BJ)": 8.54}, {"member": "e⁻ + IrCp(CO)(CNMe) → IrCp(CO)⁺ + CNMe + 2 e⁻ (L = CNMe, methyl isocyanide)", "note": "ωB97M-V lies 0.32 eV outside the other functionals' range for this value, so the main value is unsure. In smaller compounds of transition metals where it did so, CCSD(T) usually lay towards the others.", "ωB97M-V": 9.73, "PBE0-D3(BJ)": 10.05, "r²SCAN-D4": 10.17, "B2GP-PLYP-D3(BJ)": 10.19}, {"member": "e⁻ + IrCp(CO)(PF3) → IrCp(CO)⁺ + PF3 + 2 e⁻ (L = PF3, trifluorophosphine)", "ωB97M-V": 9.79, "PBE0-D3(BJ)": 9.97, "r²SCAN-D4": 10.08, "B2GP-PLYP-D3(BJ)": 10.18}, {"member": "e⁻ + IrCp(CO)(PH3) → IrCp(CO)⁺ + PH3 + 2 e⁻ (L = PH3, phosphine)", "ωB97M-V": 9.3, "PBE0-D3(BJ)": 9.49, "r²SCAN-D4": 9.53, "B2GP-PLYP-D3(BJ)": 9.73}, {"member": "e⁻ + IrCp(CO)(PMe3) → IrCp(CO)⁺ + PMe3 + 2 e⁻ (L = PMe3, trimethylphosphine)", "ωB97M-V": 9.96, "PBE0-D3(BJ)": 10.13, "r²SCAN-D4": 10.19, "B2GP-PLYP-D3(BJ)": 10.42}, {"member": "e⁻ + IrCp(CO)(NH3) → IrCp(CO)⁺ + NH3 + 2 e⁻ (L = NH3, ammine)", "ωB97M-V": 8.4, "PBE0-D3(BJ)": 8.47, "r²SCAN-D4": 8.51, "B2GP-PLYP-D3(BJ)": 8.62}, {"member": "e⁻ + IrCp(CO)(NMe3) → IrCp(CO)⁺ + NMe3 + 2 e⁻ (L = NMe3, trimethylamine)", "ωB97M-V": 8.62, "PBE0-D3(BJ)": 8.6, "r²SCAN-D4": 8.69, "B2GP-PLYP-D3(BJ)": 8.91}, {"member": "e⁻ + IrCp(CO)(py) → IrCp(CO)⁺ + pyridine + 2 e⁻ (L = py, pyridine)", "ωB97M-V": 8.66, "PBE0-D3(BJ)": 8.79, "r²SCAN-D4": 8.93, "B2GP-PLYP-D3(BJ)": 9.02}, {"member": "e⁻ + IrCp(CO)(NCMe) → IrCp(CO)⁺ + MeCN + 2 e⁻ (L = NCMe, acetonitrile)", "note": "IrCp(CO)(NCMe) has 1 further Ir–C contact at a bonding distance (2.06 Å).", "ωB97M-V": 8.6, "PBE0-D3(BJ)": 8.82, "r²SCAN-D4": 8.95, "B2GP-PLYP-D3(BJ)": 8.92}, {"member": "e⁻ + IrCp(CO)(OH2) → IrCp(CO)⁺ + H2O + 2 e⁻ (L = OH2, aqua)", "ωB97M-V": 7.72, "PBE0-D3(BJ)": 7.74, "r²SCAN-D4": 7.84, "B2GP-PLYP-D3(BJ)": 7.88}, {"member": "e⁻ + IrCp(CO)(thf) → IrCp(CO)⁺ + THF + 2 e⁻ (L = thf, tetrahydrofuran)", "ωB97M-V": 8.04, "PBE0-D3(BJ)": 8.02, "r²SCAN-D4": 8.14, "B2GP-PLYP-D3(BJ)": 8.28}, {"member": "e⁻ + IrCp(CO)(SMe2) → IrCp(CO)⁺ + Me2S + 2 e⁻ (L = SMe2, dimethyl sulfide)", "ωB97M-V": 8.98, "PBE0-D3(BJ)": 9.14, "r²SCAN-D4": 9.23, "B2GP-PLYP-D3(BJ)": 9.38}], "agreement": {"margin": 0.05, "all methods": {"on_each_member's_sign": {"agree": 15, "disagree": 0}, "on_each_pair's_order": {"agree": 97, "disagree": 2, "too_close_to_tell": 6}}, "PBE0-D3(BJ) against ωB97M-V": {"on_each_member's_sign": {"agree": 15, "disagree": 0}, "on_each_pair's_order": {"agree": 99, "disagree": 1, "too_close_to_tell": 5}, "mean_difference": 0.152, "mean_absolute_difference_as_percent_of_the_mean_size": 1.8, "mean_absolute_difference_in_changes_between_members_as_percent_of_their_mean_size": 14.0}, "r²SCAN-D4 against ωB97M-V": {"on_each_member's_sign": {"agree": 15, "disagree": 0}, "on_each_pair's_order": {"agree": 98, "disagree": 2, "too_close_to_tell": 5}, "mean_difference": 0.243, "mean_absolute_difference_as_percent_of_the_mean_size": 2.7, "mean_absolute_difference_in_changes_between_members_as_percent_of_their_mean_size": 16.2}, "B2GP-PLYP-D3(BJ) against ωB97M-V": {"on_each_member's_sign": {"agree": 15, "disagree": 0}, "on_each_pair's_order": {"agree": 100, "disagree": 0, "too_close_to_tell": 5}, "mean_difference": 0.343, "mean_absolute_difference_as_percent_of_the_mean_size": 3.8, "mean_absolute_difference_in_changes_between_members_as_percent_of_their_mean_size": 12.2}}}, {"quantity": "the threshold at 0 K of dissociative attachment, with the electron on what remains, in eV", "methods_and_checks": ["A threshold is the least energy that an electron has to bring for the parts at rest, with no barrier or resonance calculated, and a negative one means that the step gives out energy. Single points in PySCF, in a triple-zeta basis with diffuse functions (quadruple zeta for CCSD(T)), on ωB97X-D3(BJ) structures, with a shared spin–orbit shift and, unless the value is vertical, zero-point energy. A member may never have been made. Each ion has the lowest form that any start reached. Other isomers weren't searched for, and may lie lower. Thresholds of attachment aren't checked against measurements."], "members": [{"member": "e⁻ + IrCp(C2H4)(CO) → IrCp(CO)⁻ + C2H4 (L = C2H4, ethylene)", "ωB97M-V": 1.05, "PBE0-D3(BJ)": 1.15, "r²SCAN-D4": 1.02, "B2GP-PLYP-D3(BJ)": 1.07}, {"member": "e⁻ + IrCp(vtms)(CO) → IrCp(CO)⁻ + SiMe3(vinyl) (L = vtms, vinyltrimethylsilane)", "ωB97M-V": 1.17, "PBE0-D3(BJ)": 1.24, "r²SCAN-D4": 1.08, "B2GP-PLYP-D3(BJ)": 1.24}, {"member": "e⁻ + IrCp(C2Me2)(CO) → IrCp(CO)⁻ + MeC≡CMe (L = C2Me2, 2-butyne)", "ωB97M-V": 0.93, "PBE0-D3(BJ)": 1.06, "r²SCAN-D4": 0.95, "B2GP-PLYP-D3(BJ)": 1.0}, {"member": "e⁻ + IrCp(CO)(N2) → IrCp(CO)⁻ + N2 (L = N2, dinitrogen)", "ωB97M-V": -0.25, "PBE0-D3(BJ)": -0.06, "r²SCAN-D4": -0.09, "B2GP-PLYP-D3(BJ)": -0.17}, {"member": "e⁻ + IrCp(CO)(CNMe) → IrCp(CO)⁻ + CNMe (L = CNMe, methyl isocyanide)", "ωB97M-V": 1.32, "PBE0-D3(BJ)": 1.55, "r²SCAN-D4": 1.48, "B2GP-PLYP-D3(BJ)": 1.48}, {"member": "e⁻ + IrCp(CO)(PF3) → IrCp(CO)⁻ + PF3 (L = PF3, trifluorophosphine)", "ωB97M-V": 1.38, "PBE0-D3(BJ)": 1.47, "r²SCAN-D4": 1.39, "B2GP-PLYP-D3(BJ)": 1.47}, {"member": "e⁻ + IrCp(CO)(PH3) → IrCp(CO)⁻ + PH3 (L = PH3, phosphine)", "ωB97M-V": 0.89, "PBE0-D3(BJ)": 0.99, "r²SCAN-D4": 0.84, "B2GP-PLYP-D3(BJ)": 1.02}, {"member": "e⁻ + IrCp(CO)(PMe3) → IrCp(CO)⁻ + PMe3 (L = PMe3, trimethylphosphine)", "ωB97M-V": 1.55, "PBE0-D3(BJ)": 1.63, "r²SCAN-D4": 1.5, "B2GP-PLYP-D3(BJ)": 1.72}, {"member": "e⁻ + IrCp(CO)(NH3) → IrCp(CO)⁻ + NH3 (L = NH3, ammine)", "ωB97M-V": -0.01, "PBE0-D3(BJ)": -0.03, "r²SCAN-D4": -0.18, "B2GP-PLYP-D3(BJ)": -0.09}, {"member": "e⁻ + IrCp(CO)(NMe3) → IrCp(CO)⁻ + NMe3 (L = NMe3, trimethylamine)", "ωB97M-V": 0.21, "PBE0-D3(BJ)": 0.11, "r²SCAN-D4": 0.0, "B2GP-PLYP-D3(BJ)": 0.2}, {"member": "e⁻ + IrCp(CO)(py) → IrCp(CO)⁻ + pyridine (L = py, pyridine)", "ωB97M-V": 0.25, "PBE0-D3(BJ)": 0.29, "r²SCAN-D4": 0.24, "B2GP-PLYP-D3(BJ)": 0.32}, {"member": "e⁻ + IrCp(CO)(NCMe) → IrCp(CO)⁻ + MeCN (L = NCMe, acetonitrile)", "note": "IrCp(CO)(NCMe) has 1 further Ir–C contact at a bonding distance (2.06 Å).", "ωB97M-V": 0.2, "PBE0-D3(BJ)": 0.32, "r²SCAN-D4": 0.26, "B2GP-PLYP-D3(BJ)": 0.21}, {"member": "e⁻ + IrCp(CO)(OH2) → IrCp(CO)⁻ + H2O (L = OH2, aqua)", "ωB97M-V": -0.69, "PBE0-D3(BJ)": -0.76, "r²SCAN-D4": -0.85, "B2GP-PLYP-D3(BJ)": -0.82}, {"member": "e⁻ + IrCp(CO)(thf) → IrCp(CO)⁻ + THF (L = thf, tetrahydrofuran)", "ωB97M-V": -0.37, "PBE0-D3(BJ)": -0.47, "r²SCAN-D4": -0.55, "B2GP-PLYP-D3(BJ)": -0.42}, {"member": "e⁻ + IrCp(CO)(SMe2) → IrCp(CO)⁻ + Me2S (L = SMe2, dimethyl sulfide)", "ωB97M-V": 0.57, "PBE0-D3(BJ)": 0.64, "r²SCAN-D4": 0.54, "B2GP-PLYP-D3(BJ)": 0.68}], "agreement": {"margin": 0.05, "all methods": {"on_each_member's_sign": {"agree": 13, "disagree": 0, "too_close_to_tell": 2}, "on_each_pair's_order": {"agree": 97, "disagree": 2, "too_close_to_tell": 6}}, "PBE0-D3(BJ) against ωB97M-V": {"on_each_member's_sign": {"agree": 14, "disagree": 0, "too_close_to_tell": 1}, "on_each_pair's_order": {"agree": 99, "disagree": 1, "too_close_to_tell": 5}, "mean_difference": 0.062, "mean_absolute_difference_as_percent_of_the_mean_size": 13.9, "mean_absolute_difference_in_changes_between_members_as_percent_of_their_mean_size": 13.5}, "r²SCAN-D4 against ωB97M-V": {"on_each_member's_sign": {"agree": 13, "disagree": 0, "too_close_to_tell": 2}, "on_each_pair's_order": {"agree": 98, "disagree": 2, "too_close_to_tell": 5}, "mean_difference": -0.038, "mean_absolute_difference_as_percent_of_the_mean_size": 12.8, "mean_absolute_difference_in_changes_between_members_as_percent_of_their_mean_size": 15.9}, "B2GP-PLYP-D3(BJ) against ωB97M-V": {"on_each_member's_sign": {"agree": 14, "disagree": 0, "too_close_to_tell": 1}, "on_each_pair's_order": {"agree": 99, "disagree": 0, "too_close_to_tell": 6}, "mean_difference": 0.0473, "mean_absolute_difference_as_percent_of_the_mean_size": 11.5, "mean_absolute_difference_in_changes_between_members_as_percent_of_their_mean_size": 12.2}}}, {"quantity": "the threshold at 0 K of dissociative attachment, with the electron on what is lost, in eV", "methods_and_checks": ["A threshold is the least energy that an electron has to bring for the parts at rest, with no barrier or resonance calculated, and a negative one means that the step gives out energy. Single points in PySCF, in a triple-zeta basis with diffuse functions (quadruple zeta for CCSD(T)), on ωB97X-D3(BJ) structures, with a shared spin–orbit shift and, unless the value is vertical, zero-point energy. A member may never have been made. Each ion has the lowest form that any start reached. Other isomers weren't searched for, and may lie lower. Thresholds of attachment aren't checked against measurements."], "members": [{"member": "e⁻ + IrCp(CO)(CNMe) → IrCp(CO) + CNMe⁻ (as loosely held pieces) (L = CNMe, methyl isocyanide)", "note": "CNMe⁻ has 1 stretched or broken N–C bond (3.40 Å). Without the long bond, its pieces are CN (Hirshfeld charge -0.92) and CH3 (Hirshfeld charge -0.08). So this value isn't comparable with an intact ion's. The singlet of IrCp(CO) lies too close to its triplet to be sure of its spin.", "ωB97M-V": 3.09, "PBE0-D3(BJ)": 3.43, "r²SCAN-D4": 3.18, "B2GP-PLYP-D3(BJ)": 3.47}, {"member": "e⁻ + IrCp(CO)(PF3) → IrCp(CO) + PF3⁻ (L = PF3, trifluorophosphine)", "note": "The singlet of IrCp(CO) lies too close to its triplet to be sure of its spin.", "ωB97M-V": 3.28, "PBE0-D3(BJ)": 3.24, "r²SCAN-D4": 3.17, "B2GP-PLYP-D3(BJ)": 3.63}], "agreement": {"margin": 0.05, "all methods": {"on_each_member's_sign": {"agree": 2, "disagree": 0}, "on_each_pair's_order": {"agree": 0, "disagree": 1}}, "PBE0-D3(BJ) against ωB97M-V": {"on_each_member's_sign": {"agree": 2, "disagree": 0}, "on_each_pair's_order": {"agree": 0, "disagree": 1}, "mean_difference": 0.15, "mean_absolute_difference_as_percent_of_the_mean_size": 6.0, "mean_absolute_difference_in_changes_between_members_as_percent_of_their_mean_size": 200.0}, "r²SCAN-D4 against ωB97M-V": {"on_each_member's_sign": {"agree": 2, "disagree": 0}, "on_each_pair's_order": {"agree": 0, "disagree": 0, "too_close_to_tell": 1}, "mean_difference": -0.01, "mean_absolute_difference_as_percent_of_the_mean_size": 3.1, "mean_absolute_difference_in_changes_between_members_as_percent_of_their_mean_size": 105.3}, "B2GP-PLYP-D3(BJ) against ωB97M-V": {"on_each_member's_sign": {"agree": 2, "disagree": 0}, "on_each_pair's_order": {"agree": 1, "disagree": 0}, "mean_difference": 0.365, "mean_absolute_difference_as_percent_of_the_mean_size": 11.5, "mean_absolute_difference_in_changes_between_members_as_percent_of_their_mean_size": 15.8}}}]}